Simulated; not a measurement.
{"formula": "CuZn2AlS4", "space_group": "I-42m", "property": "point defect", "of": {"defect": "S vacancy"}, "method": {"name": "HSE06 supercell at one k-point, with the atoms held where r²SCAN left them after a search in PBEsol, and corrected for its size", "program": "VASP 6.6.1, with our DFT code for the band gap and the permittivities, and pydefect 0.10.1 for the correction", "known_error": "Seven anion vacancies' levels were 0.5 eV from measured ones on average."}, "notes": ["VASP then ran HSE06 on six of the defect's structures and on the perfect cell, with the atoms held. Those are the states that were stable in r²SCAN or might become so, and the hybrid hasn't tested any other charge. The valence-band top is the perfect cell's highest level, moved by r²SCAN's step from its k-point to the true top, and the gap of 3.1 eV is HSE06's by our DFT code.", "Only the nearest neighbours are listed, so longer bonds may be left out.", "The remaining notes are on the crystal's structure and ground state.", "r²SCAN puts Cu's and Ag's filled d levels too high, so such a compound's gap is typically 0.6 to 1.1 eV too narrow, and can close."], "caution": "Some of these results are doubtful; see the notes after them.", "values": {"host_band_gap_eV": 3.08, "stable_charges": [2, 0, -1, -2], "transition_levels": [{"charges": "+2/0", "above_valence_band_eV": 0.93, "below_conduction_band_eV": 2.15}, {"charges": "0/-1", "above_valence_band_eV": 2.45, "below_conduction_band_eV": 0.63}, {"charges": "-1/-2", "above_valence_band_eV": 2.96, "below_conduction_band_eV": 0.12}]}, "structure": {"cell": {"a": 5.343, "c": 10.63}, "sites": [["Cu", "2a", 0, 0, 0], ["Zn", "4d", 0, 0.5, 0.25], ["Al", "2b", 0, 0, 0.5], ["S", "8i", 0.2463, 0.2463, 0.3786]], "relaxed_in": "r²SCAN", "starting_structure": "a calculated one, made by putting other elements into a structure from the Materials Project or the Crystallography Open Database and relaxing it with the learned potential PET-OMat"}, "ground_state": {"method": "r²SCAN", "program": "our DFT code", "energy_above_hull_meV_per_atom": 1, "magnetic_order": "none"}, "notes_on_the_results": {"notes": ["Charges from +2 to −4 were calculated, in a supercell of 48 atoms whose images lie 10.0 Å apart. There, at one mean-value k-point, away from Γ, VASP relaxed 19 defect structures with PBEsol, and then, with r²SCAN, the best at each charge that the defect held. A relaxation stops, often at its first step in the second functional, once it is predicted to gain under 4 meV more in the first or 8 meV in the second, and that gain is counted. One that runs out of steps may have up to 50 meV left. The size correction (after Kumagai and Oba) uses a static permittivity of 8.3.", "As the Fermi level rises through the gap, the defect's charge goes from +2 to 0, then −1, then −2. (+2/0) lies 0.93 eV above the valence-band top and 2.15 eV below the conduction-band bottom. It takes more than one electron at once (negative U), and there the charge +1 lies 0.30 eV higher. (0/−1) lies 2.45 eV above the valence-band top and 0.63 eV below the conduction-band bottom. (−1/−2) lies 2.96 eV above the valence-band top and 0.12 eV below the conduction-band bottom.", "Counting from the valence-band top, the study from r²SCAN's energies, in the same gap, has (+2/0) at 0.90 eV; (0/−1) at 2.36 eV; (−1/−2) at 2.93 eV.", "At a charge of +2, its nearest Al (at first 2.26 Å away) moves about 0.7 Å outwards, its nearest Cu (at first 2.31 Å away) moves about 0.55 Å outwards, and its 2 nearest Zn (at first 2.33 Å away) move about 0.6 Å outwards. At a charge of 0, one Cu atom nearby moves 1.0 Å towards the site, and then has 3 S at 2.60 to 2.73 Å, 1 Al at 2.70 Å and 2 Zn at 2.71 Å. At a charge of −1, with one unpaired electron and 63% of the atoms' spin on one Al, one Cu and two Zn, one Cu atom nearby moves 1.2 Å towards the site, and then has 1 Al at 2.47 Å, 2 Zn at 2.58 Å and 2 S at 2.66 Å. At a charge of −2, one Zn atom nearby moves 1.3 Å towards the site, and then has 1 Al at 2.46 Å, 2 S at 2.63 to 2.93 Å, 1 Cu at 2.64 Å and 1 Zn at 2.64 Å, while one other Zn atom moves 1.1 Å.", "That near the conduction-band bottom, and at so high a charge, (−1/−2) may not lie in the gap at all, given the error of the correction for the cell's size. Not every starting structure settled in the search for a distortion that traps an electron at a charge of +2, so a lower state at a charge of +1 may have been missed.", "HSE06 often makes so wide a gap too narrow, by a few tenths of an eV or, in the widest, by over 2 eV, so levels may lie further from one edge or both than is given, and one just inside the true gap may be missed."]}, "run_times": {"this_property": ["Our DFT code, r²SCAN single point (8 atoms, 75 k-points): 4 s on 4 vCPUs (AMD EPYC).", "Our DFT code, HSE06 single point (8 atoms, 75 k-points): 24 s on 16 vCPUs (AMD EPYC).", "Our DFT code, r²SCAN single point with band energies (8 atoms, 147 k-points, bands at 4 k-points): 7 s on 4 vCPUs (AMD EPYC).", "Our DFT code, r²SCAN DFPT Γ-point phonons, permittivity and Born charges with their ground state (8 atoms, 5×5×5 k-mesh, further k-points of its own for the field's response): 45 s on 4 vCPUs (AMD EPYC 9R45).", "pydefect, finite-size charge corrections, 34 runs: 2 to 4 s each on 4 vCPUs (AMD EPYC), summing to 86 s.", "Its runs, timed or not, include those on the perfect crystal, and the semilocal search for the defect's structures."]}}